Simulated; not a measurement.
{"formula": "Ba3YbTa2O9", "space_group": "P-3m1", "property": "band gap", "method": {"name": "HSE06, without phonons or spin–orbit coupling, but for the values that name the coupling", "program": "dft", "known_error": "In our tests on two compounds of divalent ytterbium, HSE06's gap without spin–orbit coupling was 0.3 and 0.85 eV narrower than the measured one."}, "notes": ["The change that spin–orbit coupling makes to the gap is from HSE06 made self-consistent with it.", "HSE06 puts ytterbium's filled 4f levels too high, so a gap that starts from them is too narrow, and far too narrow with the coupling.", "The remaining notes are on the crystal's structure and ground state.", "r²SCAN binds trivalent Yb too weakly, by about 0.6 eV for each Yb atom beyond its usual error, and divalent YbCl₂ by 0.4, in our tests against measurement."], "caution": "Some of these results are doubtful; see the notes after them.", "structure": {"cell": {"a": 5.909, "c": 7.279}, "sites": [["Ba", "1a", 0, 0, 0], ["Ba", "2d", "1/3", "2/3", 0.3326], ["Yb", "1b", 0, 0, 0.5], ["Ta", "2d", "1/3", "2/3", 0.8332], ["O", "3e", 0.5, 0, 0], ["O", "6i", 0.1766, 0.8234, 0.6849]], "relaxed_in": "r²SCAN", "starting_structure": "a calculated one from the Open Quantum Materials Database"}, "values": {"band_gap_eV": 0.8, "gap_type": "indirect, but nearly direct", "valence_top_at": "L", "conduction_bottom_at": "Γ", "least_direct_gap_eV": 0.81, "least_direct_gap_at": "Γ", "band_gap_with_spin_orbit_eV": 0.23, "gap_type_with_spin_orbit": "direct, or nearly so", "least_direct_gap_with_spin_orbit_eV": 0.23}, "ground_state": {"method": "r²SCAN", "program": "dft", "energy_above_hull_meV_per_atom": 0, "band_gap_eV": 0.0, "band_gap_with_spin_orbit_eV": 0.0, "magnetic_order": "none"}, "notes_on_the_results": {"notes": ["The structure was relaxed as a metal's, since r²SCAN leaves it no gap.", "In so narrow a gap the coupling may have inverted the bands, which this calculation doesn't check.", "The remaining notes are on the crystal's structure and ground state.", "r²SCAN puts ytterbium's filled 4f states too high, which often closes a gap. In that functional the crystal's electrons nearly fill whole bands, so the real one may well be a semiconductor.", "Spin–orbit coupling takes the ground state's density of states at the Fermi level from 0.24 to 1.65 per eV per atom. So large a change may come from a sharp peak, and is then unreliable."]}, "run_times": {"this_property": ["HSE06 single point with band energies, 3 runs (15 atoms): from 61 s (72 k-points, bands at 3 k-points) to 91 s (100 k-points, bands at 4 k-points) on 16 vCPUs (AMD EPYC), summing to 3.9 min.", "HSE06 single point, 3 runs (15 atoms): from 30 s (72 k-points) to 43 s (100 k-points) on 16 vCPUs (AMD EPYC), summing to 1.8 min.", "HSE06+SOC single point (15 atoms, 72 k-points): 19 min on 16 vCPUs (Intel Xeon).", "HSE06+SOC single point with band energies, 2 runs (15 atoms, 72 k-points, bands at 3 k-points): 7.9 to 13 min each on 32 vCPUs (Intel Xeon).", "Together these used 18 vCPU-hours."]}}